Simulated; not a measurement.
{"formula": "Pd3CuAl4", "space_group": "R3", "property": "electric field gradients and quadrupole couplings", "method": {"name": "r²SCAN", "program": "our DFT code", "known_error": "In our tests on 74 crystals, 83 quadrupole couplings of various elements lay typically 10% from the measured ones, and within 25% four times in five, though small ones can be far off."}, "notes": ["The gradients are for atoms at rest. Vzz is the tensor's principal value of largest size. A coupling is the size of eQVzz/h, for the isotope's tabulated quadrupole moment Q (Stone, IAEA, INDC(NDS)-0833, 2021). A site's number counts its element's sites in the structure's order.", "The gradient at Pd is what is left of large parts that cancel. In our repeats of gradients over 0.3 × 10²¹ V/m² that passed our other checks, our DFT code's and VASP's sizes differed by over a quarter at 3 of 36 sites of Pd and 12 of 55 of Pt."], "caution": "Some of these results are doubtful; see the notes after them.", "values": {"sites": {"Pd": {"Vzz_1e21_V_per_m2": -1.01, "asymmetry": 0.67, "isotope": "105Pd", "quadrupole_coupling_size_MHz": 16.1, "highest_NQR_line_MHz": 4.49}, "Cu": {"Vzz_1e21_V_per_m2": -0.18, "asymmetry": 0.0, "Vzz_axis": "along c (towards a neighbouring Al)", "isotope": "63Cu", "quadrupole_coupling_size_MHz": 0.935, "highest_NQR_line_MHz": 0.468}, "Al1": {"Vzz_1e21_V_per_m2": -0.96, "asymmetry": 0.0, "isotope": "27Al", "quadrupole_coupling_size_MHz": 3.42, "highest_NQR_line_MHz": 1.03}, "Al2": {"Vzz_1e21_V_per_m2": -1.86, "asymmetry": 0.54, "isotope": "27Al", "quadrupole_coupling_size_MHz": 6.59, "highest_NQR_line_MHz": 1.88}}}, "structure": {"cell": {"a": 6.843, "c": 8.37}, "sites": [["Pd", "9b", 0.0304, 0.7607, 0], ["Cu", "3a", 0, 0, 0.5312], ["Al", "3a", 0, 0, 0.2285], ["Al", "9b", 0.1024, 0.3969, 0.4348]], "relaxed_in": "r²SCAN", "starting_structure": "a guess, made by putting other elements into another crystal's structure, and relaxing or resizing it with learned potentials"}, "ground_state": {"method": "r²SCAN", "program": "our DFT code", "energy_above_hull_meV_per_atom": 0, "magnetic_order": "none"}, "notes_on_the_results": {"notes": ["By Löwdin's projections, Cu's d orbitals hold 9.72 electrons, and dxy + dx²−y² − (dxz + dyz)/2 − dz² is +0.01, with z along the axis of Vzz. These counts move charge from anions to cations, so they compare only between sites with like neighbours, and to about 0.03 electron. A positive imbalance makes Vzz more positive, but uneven p orbitals, which aren't counted, often outweigh it.", "At Pd, Al1 and Al2, a coarser mesh of k-points may change the gradient by up to a quarter, or by 0.04 × 10²¹ V/m² where it is small.", "The remaining notes are on the crystal's structure and ground state.", "Learned potentials relaxed some other structures of this formula and put them higher, and DFT didn't calculate them, so one may still be lower."]}, "run_times": {"this_property": ["Our DFT code, r²SCAN single point with electric field gradients, 2 runs (8 atoms): 17 s (2,000 k-points) and 34 s (3,456 k-points) on 16 vCPUs (AMD EPYC).", "Our DFT code, r²SCAN single point (8 atoms, 864 k-points): 41 s on 4 vCPUs (AMD EPYC).", "Together these used 16 vCPU-minutes."]}}